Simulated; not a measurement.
{"formula": "Ni2Ga2Ge", "space_group": "P-3m1", "property": "orbital make-up of the electronic states", "method": {"name": "r²SCAN, with Löwdin's projections of the states", "program": "our DFT code", "known_error": "In our tests on 61 crystals, our DFT code and VASP agreed within 0.05 eV on a centre and 1 point on a share nine times in ten, but another choice of orbitals often changes a share by 10 to 60% of itself, and typically moves a centre by 0.1 eV, or by 0.3 for an early metal's d and 0.7 for a metal's p."}, "notes": ["Our DFT code projects the states on free atoms' orbitals, made orthogonal by Löwdin's method, and our own script averages over energy, so counts and shares are approximate.", "A shell's centre is the mean energy of the middle 80% of its filled states, over all its element's atoms, and its marks are the means around their 10% and 90% points. Its count includes its share of the bonds, so a formally empty shell has one too.", "Energies are from the Fermi level, and states are counted down to −12 eV, or −17 for Ga 4s, Ga 4p, Ge 4s and Ge 4p. A shell may have gaps between its marks, so its centre is a mean and needn't be a level. Weight in a distant band can pull a mark far out, and the centre too.", "Densities of states are of both spins, and are converged to about 5%, except beside narrow peaks and in dips. Those at the Fermi level are averaged over about 0.1 eV, so beside a steep edge they take in its tail.", "The rest of the states lies in shells that aren't named, such as most elements' outer s, or in no orbital, as between the atoms. Most metals' empty p shells aren't projected on, so their neighbours' counts and shares take in part of that weight."], "structure": {"cell": {"a": 4.013, "c": 4.907}, "sites": [["Ni", "2d", "1/3", "2/3", 0.1436], ["Ga", "2d", "1/3", "2/3", 0.6357], ["Ge", "1a", 0, 0, 0]], "relaxed_in": "r²SCAN", "starting_structure": "a calculated one from the Alexandria database"}, "values": {"filled_shells": {"Ni 3d": {"electrons_per_atom": 8.9, "centre_eV": -2.67, "lower_mark_eV": -4.5, "upper_mark_eV": -1.4}, "Ga 4s": {"electrons_per_atom": 1.1, "centre_eV": -7.56, "lower_mark_eV": -10.9, "upper_mark_eV": -3.4}, "Ga 4p": {"electrons_per_atom": 2.2, "centre_eV": -4.68, "lower_mark_eV": -10.2, "upper_mark_eV": -1.4}, "Ge 4s": {"electrons_per_atom": 1.4, "centre_eV": -9.74, "lower_mark_eV": -12.3, "upper_mark_eV": -4.1}, "Ge 4p": {"electrons_per_atom": 2.8, "centre_eV": -4.85, "lower_mark_eV": -8.7, "upper_mark_eV": -1.4}}, "states_at_the_fermi_level_per_eV_per_atom": 0.27, "mean_states_per_eV_per_atom_in_ranges_from_the_fermi_level": {"−1.5 to 0 eV": 0.39, "−0.3 to 0 eV": 0.27, "0 to 0.3 eV": 0.26, "0 to 1.5 eV": 0.35}, "shares_at_the_fermi_level_percent": {"Ni 3d": 44, "Ga 4p": 20, "Ge 4p": 16, "Ga 4s": 10, "Ge 4s": 6, "the rest": 4}, "states_at_the_fermi_level_per_eV_per_atom_of_its_element": {"Ni 3d": 0.3, "Ga 4s": 0.065, "Ga 4p": 0.13, "Ge 4s": 0.085, "Ge 4p": 0.22}}, "ground_state": {"method": "r²SCAN", "program": "our DFT code", "energy_above_hull_meV_per_atom": 51, "magnetic_order": "none"}, "notes_on_the_results": {"notes": ["Within 1.5 eV of the Fermi level the density of states, per eV and atom and averaged over about 0.1 eV, is highest (0.98) at the lower end of that range. Within 1.5 eV of the Fermi level it is lowest (0.25) at +0.15 eV."]}, "run_times": {"this_property": ["Our DFT code, r²SCAN single point with density of states (5 atoms, 700 k-points, 5,054-point k-mesh for the density of states): 18 s on 4 vCPUs (AMD EPYC)."]}}